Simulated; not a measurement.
{"formula": "Pt12InSn3", "space_group": "P4/mmm", "property": "relaxed structure and formation energy", "method": {"name": "r²SCAN", "program": "our DFT code", "known_error": "On alloys and other crystals with few anions or none in our tests, it missed measured formation enthalpies by 0.05 eV per atom and volumes by 1.5% on average. Its competing phases and elements may have used any of our builds. Put on one zero, their energies agreed within 0.13 meV per atom in nine of ten, but about one magnetic run in fifty ended in another state."}, "notes": ["A learned potential took the relaxation's first steps, and DFT finished it. No distortion of lower symmetry was looked for, except any that an order of spins or orbitals brings, so the crystal may be unstable against one.", "The values with spin–orbit coupling rest on a further run, with no atom moved. All the others leave it out. In our tests on six compounds, our DFT code and VASP differed by 0.01 eV per atom on average in the coupling's effect on the formation energy.", "The hull is built from a list of measured and predicted phases of these elements, in the same method. Most of those were relaxed by a learned potential and then loosely by DFT, which in a few left the potential's cell as it was.", "In our tests the cohesive energies of 22 transition metals missed by 0.4 eV per atom on average, and a compound carries its elements' errors in proportion.", "The states at the Fermi level are averaged over about 0.1 eV.", "A label such as Pt1 counts that element's sites, in the structure's order.", "The formation energy is relative to fcc Pt, tetragonal In and grey Sn.", "Our list of phases has no other structure of this formula, so none was compared.", "r²SCAN puts grey tin, the reference for Sn, about 0.1 eV per atom too far below white tin, the metal (against the real difference in Mehl et al., arXiv:2010.07168). So a metal's formation energy can be about 0.1 eV too high for each Sn atom, as our fit to measured intermetallics also finds, with a wide scatter. That changes its energy above the hull only where elemental Sn is a competing phase."], "values": {"formation_energy_eV_per_atom": -0.413, "energy_above_hull_meV_per_atom": 0, "cohesive_energy_eV_per_atom": 5.43, "band_gap_eV": 0.0, "states_at_fermi_level_per_eV_per_atom": 0.39, "unenhanced_sommerfeld_coefficient_mJ_per_K2_per_mol_of_atoms": 0.91, "density_g_per_cm3": 17.94, "volume_Å3_per_atom": 16.26, "magnetic_order": "none", "formation_energy_with_spin_orbit_eV_per_atom": -0.375, "band_gap_with_spin_orbit_eV": 0.0, "states_at_fermi_level_with_spin_orbit_per_eV_per_atom": 0.46, "dimensions_of_bonding": 3, "is_polar": false, "nearest_neighbours_Å": {"Pt–Sn": 2.81, "Pt–Pt": 2.83, "Pt–In": 2.84}, "neighbours": {"Pt1": "4 In at 2.84 Å and 8 Pt at 2.85 Å [cuboctahedron]", "Pt2, Pt3 and Pt5": "8 Pt at 2.83 to 2.85 Å and 4 Sn at 2.84 to 2.87 Å [cuboctahedron]", "Pt4": "2 Sn at 2.81 Å, 8 Pt (4 at 2.84 and 4 at 2.85 Å) and 2 In at 2.85 Å [cuboctahedron]", "In": "12 Pt (4 at 2.84 and 8 at 2.85 Å) [cuboctahedron]", "Sn1 and Sn2": "12 Pt at 2.81 to 2.87 Å [cuboctahedron]"}, "shortest_distances_of_other_pairs_Å": {"In–Sn": 3.98}, "lowest_mixture_of_other_formulas": [{"formula": "Pt15InSn4", "space_group": "P4/mmm", "share_of_atoms": 0.625, "formation_energy_eV_per_atom": -0.41, "structure_is_by_analogy": true}, {"formula": "Pt9InSn2", "space_group": "P4/mmm", "share_of_atoms": 0.375, "formation_energy_eV_per_atom": -0.419, "structure_is_from": "Alexandria"}], "energy_above_that_mixture_meV_per_atom": 0}, "structure": {"cell": {"a": 4.023, "c": 16.08}, "sites": [["Pt", "1a", 0, 0, 0], ["Pt", "1b", 0, 0, 0.5], ["Pt", "2g", 0, 0, 0.2511], ["Pt", "4i", 0, 0.5, 0.1252], ["Pt", "4i", 0, 0.5, 0.375], ["In", "1c", 0.5, 0.5, 0], ["Sn", "1d", 0.5, 0.5, 0.5], ["Sn", "2h", 0.5, 0.5, 0.2474]], "relaxed_in": "r²SCAN", "before_relaxation": {"source": "a calculated one from the Alexandria database", "space_group": "P4/mmm", "cell": {"a": 4.057, "c": 16.214}, "sites": [["Pt", "1a", 0, 0, 0], ["Pt", "1b", 0, 0, 0.5], ["Pt", "2g", 0, 0, 0.2509], ["Pt", "4i", 0, 0.5, 0.125], ["Pt", "4i", 0, 0.5, 0.375], ["In", "1c", 0.5, 0.5, 0], ["Sn", "1d", 0.5, 0.5, 0.5], ["Sn", "2h", 0.5, 0.5, 0.2473]]}}, "notes_on_the_results": {"notes": ["The relaxed crystal is itself among the listed phases, one from Alexandria.", "No lower state came from starting with parallel spins."]}, "run_times": {"relaxation_and_ground_state": ["The learned potential PET-MAD, first guess at the structure, which DFT may not use (16 atoms): 23 s on 4 vCPUs (AMD EPYC).", "Our DFT code, r²SCAN single point, 4 runs (16 atoms): from 19 s (144 k-points, light settings) to 47 s (144 k-points, spin-polarised, light settings) on 4 vCPUs (Intel Xeon), summing to 1.9 min.", "Our DFT code, r²SCAN single point (16 atoms, 864 k-points): 13 s on 16 vCPUs (AMD EPYC).", "Our DFT code, r²SCAN relaxation (16 atoms, 243 k-points, 4 steps): 20 s on 16 vCPUs (Intel Xeon).", "Our DFT code, r²SCAN single point with band energies (16 atoms, 196 k-points, bands at 103 k-points): 16 s on 16 vCPUs (Intel Xeon).", "Our DFT code, r²SCAN single point with density of states (16 atoms, 98 k-points, 784-point k-mesh for the density of states): 16 s on 16 vCPUs (Intel Xeon).", "Our DFT code, r²SCAN+SOC single point with density of states (16 atoms, 98 k-points, 784-point k-mesh for the density of states): 2.8 min on 16 vCPUs (Intel Xeon).", "Together these used 72 vCPU-minutes."]}}